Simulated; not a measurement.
{"formula": "LaVO4", "space_group": "I4_1/a", "property": "electric field gradients and quadrupole couplings", "method": {"name": "r²SCAN", "program": "dft", "known_error": "In our tests on 74 crystals, 83 quadrupole couplings of various elements lay typically 10% from the measured ones, and within 25% four times in five, though small ones can be far off."}, "notes": ["The gradients are for atoms at rest. Vzz is the tensor's principal value of largest size. A coupling is the size of eQVzz/h, for the isotope's tabulated quadrupole moment Q (Stone, IAEA, INDC(NDS)-0833, 2021).", "The remaining notes are on the crystal's structure and ground state.", "In our tests on thirteen oxides of pentavalent V, the gap in r²SCAN was from 13% narrower than the measured one to 30% wider, and more often wider."], "caution": "The crystal's structure or ground state is in some doubt; see the notes after the results.", "structure": {"origin_choice": 2, "cell": {"a": 5.199, "c": 11.951}, "sites": [["La", "4a", 0, 0.25, 0.125], ["V", "4b", 0, 0.25, 0.625], ["O", "16f", 0.1269, 0.0022, 0.7025]], "relaxed_in": "r²SCAN", "starting_structure": "a guess, made by putting other elements into a known structure and scaling its cell"}, "values": {"sites": {"La": {"Vzz_1e21_V_per_m2": -8.12, "asymmetry": 0.0, "isotope": "139La", "quadrupole_coupling_size_MHz": 40.5, "highest_NQR_line_MHz": 8.67}, "V": {"Vzz_1e21_V_per_m2": 3.54, "asymmetry": 0.0, "Vzz_axis": "along c", "isotope": "51V", "quadrupole_coupling_size_MHz": 4.45, "highest_NQR_line_MHz": 0.955}, "O": {"Vzz_1e21_V_per_m2": 2.67, "asymmetry": 0.48, "isotope": "17O", "quadrupole_coupling_size_MHz": 1.65, "highest_NQR_line_MHz": 0.476}}}, "ground_state": {"method": "r²SCAN", "program": "dft", "energy_above_hull_meV_per_atom": 18, "magnetic_order": "none"}, "notes_on_the_results": {"notes": ["By Löwdin's projections, V's d orbitals hold 3.25 electrons, and dxy + dx²−y² − (dxz + dyz)/2 − dz² is +0.05, with z along the axis of Vzz. These counts move charge from anions to cations, so they compare only between sites with like neighbours, and to about 0.03 electron. A positive imbalance makes Vzz more positive, but uneven p orbitals, which aren't counted, often outweigh it.", "The remaining notes are on the crystal's structure and ground state.", "The crystal's relaxation began in space group C2/c with 12 atoms in the primitive cell, and ended within 0.03 Å of the higher symmetry of space group I4_1/a.", "The crystal lies 18 meV per atom above another structure of this formula, one from the Materials Project in space group I4_1/amd.", "Another structure of this formula, a measured one (COD 2300278) in space group P2_1/c, lies 8 meV per atom below the crystal."]}, "run_times": {"this_property": ["r²SCAN single point with electric field gradients (12 atoms, 245 k-points): 10 s on 4 vCPUs (AMD EPYC).", "r²SCAN single point (12 atoms, 245 k-points): 13 s on 4 vCPUs (AMD EPYC).", "Together these used 92 vCPU-seconds."]}}